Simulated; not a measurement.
{"formula": "BaMo3O10", "space_group": "P2_1/c", "property": "point defect", "of": {"defect": "interstitial O"}, "method": {"name": "HSE06 supercell at one k-point, with the atoms held where r²SCAN left them after a search in PBEsol, and corrected for its size", "program": "VASP 6.6.1, with our DFT code for the band gap and the permittivities, and pydefect 0.10.1 for the correction"}, "notes": ["Charges from +4 to −2 were calculated, in a supercell of 112 atoms whose images lie 10.4 Å apart. There, at one mean-value k-point, away from Γ, VASP relaxed 23 defect structures with PBEsol, and then, with r²SCAN, the best at each charge that the defect held. A relaxation stops, often at its first step in the second functional, once it is predicted to gain under 4 meV more in the first or 8 meV in the second, and that gain is counted. One that runs out of steps may have up to 50 meV left. The size correction (after Kumagai and Oba) uses a static permittivity of 10 to 39 by axis.", "Each charge's spin was chosen at a k-point that splits degenerate levels, and in PBEsol unless another came close there, so a higher one may be the true one. Only its likeliest places were calculated, so a lower one may have been missed. Only the nearest neighbours are listed, so longer bonds may be left out.", "In such a compound of Mo, HSE06's gap may be too wide as well as too narrow, and the levels' depths err with it.", "The remaining notes are on the crystal's structure and ground state.", "The gap in r²SCAN is typically 20 to 30% too narrow, by our tests."], "caution": "Some of these results are doubtful; see the notes after them.", "values": {"host_band_gap_eV": 3.76, "stable_charges": null, "transition_levels": [{"charges": "+3/+1", "above_valence_band_eV": null, "below_conduction_band_eV": null}, {"charges": "+1/0", "above_valence_band_eV": 1.62, "below_conduction_band_eV": 2.15}, {"charges": "0/-2", "above_valence_band_eV": 2.99, "below_conduction_band_eV": 0.77}]}, "structure": {"cell": {"a": 7.064, "b": 7.571, "c": 15.137, "beta": 106.35}, "sites": [["Ba", "4e", 0.1779, 0.1278, 0.3165], ["Mo", "4e", 0.2818, 0.137, 0.6002], ["Mo", "4e", 0.3296, 0.6473, 0.6348], ["Mo", "4e", 0.3479, 0.6276, 0.4148], ["O", "4e", 0.1069, 0.1468, 0.6607], ["O", "4e", 0.111, 0.6113, 0.6617], ["O", "4e", 0.1466, 0.1297, 0.4877], ["O", "4e", 0.189, 0.6152, 0.3066], ["O", "4e", 0.1961, 0.6359, 0.4909], ["O", "4e", 0.3439, 0.6128, 0.1195], ["O", "4e", 0.3663, 0.1205, 0.1149], ["O", "4e", 0.4332, 0.6394, 0.9157], ["O", "4e", 0.4318, 0.1128, 0.929], ["O", "4e", 0.4954, 0.135, 0.7577]], "relaxed_in": "r²SCAN", "starting_structure": "a calculated one from the Alexandria database"}, "ground_state": {"method": "r²SCAN", "program": "our DFT code", "energy_above_hull_meV_per_atom": 6, "magnetic_order": "none"}, "notes_on_the_results": {"notes": ["VASP then ran HSE06 on seven of the defect's structures and on the perfect cell, with the atoms held. Those are the states that were stable in r²SCAN or might become so, and the hybrid hasn't tested any other charge. The valence-band top is the perfect cell's highest level, moved by r²SCAN's step from its k-point to the true top, and the gap of 3.8 eV is HSE06's by our DFT code.", "The study in r²SCAN has these doubts. The closed shell at a charge of +2 came out unstable beside a stable open one, from whose structure it wasn't started. So a lower form or spin of it may have been missed, and its energy and levels aren't settled. The hybrid ran only on its structures, so a level beside a charge of +2 isn't settled here either.", "As the Fermi level rises through the gap, the defect's charge seems to go from +3 to +1, then 0, then −2. (+3/+1) isn't settled, and came out 1.33 eV above the valence-band top and 2.43 eV below the conduction-band bottom. It takes more than one electron at once (negative U), and there the charge +2 lies 0.30 eV higher. (+1/0) lies 1.62 eV above the valence-band top and 2.15 eV below the conduction-band bottom. (0/−2) lies 2.99 eV above the valence-band top and 0.77 eV below the conduction-band bottom. It takes more than one electron at once (negative U), and there the charge −1 lies 0.78 eV higher.", "Counting from the valence-band top, the study from r²SCAN's energies, in the same gap, has (+4/+3) at 0.21 eV; (+3/+1) at 1.30 eV; (+1/0) at 1.60 eV; (0/−2) at 2.86 eV. Not all of that study's levels are settled.", "At a charge of −2, it has 1 Mo at 1.72 Å, and one O atom has moved 1.2 Å away from it. At a charge of 0, it has 1 O at 1.46 Å. At a charge of +1, with one unpaired electron and 89% of the atoms' spin on two O, it has 1 O at 1.31 Å, and one O atom has moved 0.7 Å away from it. At a charge of +3, with one unpaired electron and 91% of the atoms' spin on two O, it has 2 O at 1.32 to 1.43 Å, and one Mo atom has moved 0.7 Å away from it.", "At a charge of +3, HSE06 leaves a force of 2.2 eV/Å, net of any in the perfect cell, on an atom, so that state might gain up to some tenths of an eV by relaxing.", "Not every starting structure settled in the search for a distortion that traps a hole at a charge of −2, so a lower state at a charge of −1 may have been missed."], "on_the_method": {"known_error": "This sort of defect wasn't checked systematically, but donors' levels deeper than 0.1 eV were 0.3 eV from measured ones on average, and anion vacancies' 0.5 eV."}}, "run_times": {"this_property": ["Our DFT code, r²SCAN single point (56 atoms, 18 k-points): 12 s on 16 vCPUs (AMD EPYC).", "Our DFT code, HSE06 single point with band energies (56 atoms, 18 k-points, bands at 2 k-points): 11 min on 32 vCPUs (AMD EPYC).", "Our DFT code, r²SCAN single point with band energies (56 atoms, 24 k-points, bands at 4 k-points): 20 s on 16 vCPUs (AMD EPYC).", "Our DFT code, r²SCAN DFPT Γ-point phonons, permittivity and Born charges with their ground state (56 atoms, 24 k-points, further k-points of its own for the field's response): 6.3 min on 16 vCPUs (AMD EPYC).", "pydefect, finite-size charge corrections, 39 runs: 2 to 7 s each on 4 vCPUs, summing to 2.3 min.", "Its runs, timed or not, include those on the perfect crystal, and the semilocal search for the defect's structures."]}}